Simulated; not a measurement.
{"material": "amorphous B₆₂H₂₁Si₁₇ at 2.170 g/cm³", "family": "covalent amorphous films", "design": {"base": "B", "second": "H", "second_percent": 21, "third": "Si", "third_percent": 17, "fourth": null, "fourth_percent": 0, "packing": 98}, "nominal_atomic_percent": {"B": 62.0, "H": 21.0, "Si": 17.0}, "method": "Learned potentials (NEPs) cooled 6 melts of about 117 atoms (starting temperature 2100 to 2400 K) at 4.7 to 21 K/ps, at the design's density. Of several coolings of each, the amorphous one of lowest energy was annealed by the learned potential PET-MAD. The amorphous ones were 6 from NEP89. r²SCAN+rVV10 then relaxed each glass's atoms at 0 K. Springs hindered gas molecules from forming while it was hot, and where there is Si they also hinder any O from bonding to C or H. The density is an input. So fast a quench leaves far more dangling bonds than a real film has, and the composition may really crystallise or unmix. VASP then calculated the cells in r²SCAN+rVV10 at one k-point, without spin. A cell counts as relaxed if no force is over 0.15 eV/Å. A learned potential proposes how the ions follow a strain or a field, and directions in which it slides are pinned. That can leave one cell's modulus a fifth too high. The moduli are Voigt's averages, an upper bound. Neighbours are counted within 0.4 Å of the sum of their covalent radii but not across four-membered rings, and their means are over the atoms other than hydrogen. The mean bond length averages each kind of bond's median, and leaves out bonds to hydrogen. The formation energy is from the elements' crystals and molecules, whose runs had their own cutoff and k-meshes, with no correction. The electrons' responses are plain r²SCAN's. The spectrum is of independent electrons on a finer mesh, with the empty bands raised by HSE06's shift. The index is at 633 nm, from ε∞ in a finite field, with that spectrum's dispersion. A defect's absorption can pull a cell's index below √ε∞.", "check_against_measurements": {"summary": "Against measurements on deposited films, at their measured densities, this method's mean error, and its root-mean-square error in a change, were: Young's modulus 15% high and 31% (9 cases, and 4 with no value); index 31% high and 76% (10 cases, and 7 with no value); dielectric constant κ 4% low and 23% (13 cases, and 1 with no value). Over amorphous materials of all sorts, they were 1% high and 2% for 50 bond lengths, and 1% high and 13% for 53 coordination numbers. The index did no better than predicting no change. No formation energy or thermal conductivity was compared.", "properties": {"Young's modulus": {"bar": "missed, with an error in a change of 31%, against a bar of 22% and 143% for predicting no change", "least_change_taken_as_resolved": "37%"}, "dielectric constant κ": {"bar": "missed, with an error in a change of 23%, against a bar of 15% and 40% for predicting no change", "least_change_taken_as_resolved": "27%"}, "mean bond length": {"bar": "missed, with an error in a change of 2.7% among films, against a bar of 2% and 22% for predicting no change", "least_change_taken_as_resolved": "4%"}, "mean coordination number": {"bar": "missed, with an error in a change of 13% (15% among films), against a bar of 10% and 69% for predicting no change", "least_change_taken_as_resolved": "17%"}}, "failed": {"refractive index": "an error in a change of 76%, against a bar of 3.5% and 18% for predicting no change"}}, "density_g_per_cm3": {"mean": 2.17, "standard_error": 0.0, "cells": 6}, "youngs_modulus_gpa": {"mean": 168.998, "standard_error": 4.524, "cells": 6}, "mean_coordination": {"mean": 5.556, "standard_error": 0.009, "cells": 6}, "mean_bond_length_angstrom": {"mean": 1.869, "standard_error": 0.007, "cells": 6}, "formation_energy_ev_per_atom": {"mean": 0.169, "standard_error": 0.003, "cells": 6}, "pressure_gpa": {"mean": 2.979, "standard_error": 0.744, "cells": 6}, "reuss_lower_bound_on_youngs_modulus_gpa": 160.493, "neighbours": {"B": {"B": {"number": 4.899, "median_distance_angstrom": 1.782}, "H": {"number": 0.323, "median_distance_angstrom": 1.195}, "Si": {"number": 0.706, "median_distance_angstrom": 2.036}}, "H": {"B": {"number": 0.953, "median_distance_angstrom": 1.195}, "Si": {"number": 0.216, "median_distance_angstrom": 1.656}}, "Si": {"B": {"number": 2.567, "median_distance_angstrom": 2.036}, "H": {"number": 0.267, "median_distance_angstrom": 1.656}, "Si": {"number": 1.367, "median_distance_angstrom": 2.373}}}, "notes_on_the_results": {"remarks": ["Cell 1 gave no response to a field. Its gap in r²SCAN is under 0.25 eV, which is too narrow for a finite field.", "Cell 2 gave no response to a field. Its ε∞ was very uneven or far too large, as a level in the gap can make it, and is left out.", "Cell 3 gave no response to a field. Its ε∞ was very uneven or far too large, as a level in the gap can make it, and is left out.", "HSE06's highest filled and lowest empty levels at Γ, which may be a defect's, lie 0.46, 0.83, 0.69, 1.07 eV apart in the cells. It puts the six levels on each side of the gap 0.48 eV further apart, on average, than r²SCAN does."]}, "run_times": ["melt and quenches on learned NEPs in LAMMPS, and an anneal on PET-MAD-S 1.6, 6 runs (116 to 118 atoms): 3,557 to 6,649 s each on 4 vCPUs (AMD EPYC, Intel Xeon).", "r²SCAN+rVV10 relaxation in VASP, 6 runs (116 to 118 atoms): 428 to 698 s each on 16 vCPUs (AMD EPYC, Intel Xeon).", "r²SCAN response to a field in VASP, with no result: 50 s on 16 vCPUs (AMD EPYC).", "r²SCAN+rVV10 elastic constants in VASP, 6 runs (116 to 118 atoms): 459 to 845 s each on 16 vCPUs (AMD EPYC, Intel Xeon).", "HSE06 levels in VASP, 4 runs (116 to 118 atoms): 38 to 64 s each on 16 vCPUs (AMD EPYC, Intel Xeon).", "r²SCAN optical spectrum in VASP, 4 runs (116 to 118 atoms): 186 to 243 s each on 16 vCPUs (AMD EPYC, Intel Xeon).", "r²SCAN response to a field in VASP, 3 runs (116 to 118 atoms): 591 to 994 s each on 16 vCPUs (AMD EPYC, Intel Xeon).", "r²SCAN+rVV10 force constants in VASP, 3 runs (116 to 118 atoms): 463 to 515 s each on 16 vCPUs (AMD EPYC)."]}